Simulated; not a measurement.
{"property": "XPS core-level shifts at a defect", "host": "monoclinic HfO₂", "formula": "HfO2", "space_group": "P2_1/c", "defect": "F on a site of O next to a vacancy of O", "symbol": "F_O–v_O(-1)", "charge": -1, "series": ["Core-level shifts of F in monoclinic HfO₂", "Core-level shifts of the host's atoms around a guest on a site of O next to a vacancy of O in monoclinic HfO₂"], "method": "Every value is calculated by DFT, and not measured, in the plane-wave PAW program VASP 6.6.1. The cell has 144 sites, on a lattice from r²SCAN in our DFT code, with one mean-value k-point, a cutoff of 410 eV and the PAW files F, Hf_sv_GW and O. The start is the lowest state of this charge in an earlier search of many sites, shapes and spins, in r²SCAN and HSE06. Its relaxation is in the meta-GGA r²SCAN, as a closed shell. That state's bonds, charges and core levels are used to choose at most three atoms, within 5.5 Å of the defect. On that structure, r²SCAN, the screened hybrid HSE06 and the GGA PBEsol give each one's binding energy as the difference of two total energies (ΔSCF), without and with a whole core hole. Its electron leaves the cell, the valence electrons relax, and the atoms and the other core electrons are held. The hole has no spin, and there is no spin–orbit coupling. Such an energy holds a constant of the PAW file, so only its shift is given, from a reference in the same supercell. Our own code aligns each cell with the perfect one by its far atoms' core levels, and takes out the potential of a charged defect's images, as Kumagai and Oba's point charges (Phys. Rev. B 89, 195205) in the crystal's calculated static permittivity. Bader charges are from critic2, with the smooth valence density summed in the whole density's basins, so they can differ from all-electron ones. The warm-ups start from neutral atoms' density, which in a charged cell draws a harmless warning from VASP's mixer (BRMIX).", "definitions": "A positive shift is to a higher binding energy. It's that between two peaks of one sample, with one Fermi level, in the limit of few defects. A defect that moves the Fermi level also moves all the peaks together, which isn't counted. A charged defect's own potential is counted, with no screening by free carriers or by a nearby defect of the other sign. The initial-state part is from the Kohn–Sham core level in the ground state, and the screening part is the rest, which is negative where the electrons screen the hole better than at the reference. The final state is the one that an SCF with a closed shell reached, and there are no satellites, widths or intensities. Few atoms lie beside a dilute defect, so a shift doesn't show that its peak could be seen. A small v is a vacancy.", "lab_check": "This method missed its lab check, whose mark was a mean miss of 25%. On 36 shifts of a host's atom with one or two known bonds changed, r²SCAN's mean miss was 0.63 eV, or 56% of the measured shifts' mean size (59% in HSE06 and 52% in PBEsol). Of the 34 that were measured at 0.3 eV or more, it gave 33 the right sign and 1 almost no shift, but it gave the smaller shift of Si–H in silicon the wrong sign. All are lines of O, C, Si, Ge or As, so no metal's line was checked, and none was measured at a lone defect in a bulk crystal. They are of the same bond at a surface, at an interface or in a film, where its strain, screening and charge differ. Our shift was too large in 13 of the 14 where our defect was charged (mostly O–H), and too small in 15 of the 22 where it was neutral. On 6 shifts between two forms of a guest, mostly in heavily doped or implanted samples, r²SCAN's mean miss was 2.55 eV (89%), with every sign right. Most of that miss is from two shifts in SiO₂ between forms of opposite charge, which it made about 2.5 times too large.", "known_error": "In our tests in r²SCAN, a cell about twice as large moved 35 shifts at 16 charged defects by a mean 0.02 eV (1.5% of their mean size) and at most 0.08, and 12 shifts at 6 neutral ones by a mean 0.04 eV (6%) and at most 0.15, at a deep defect in silicon. A cutoff of 600 eV with harder PAW files for the light elements moved 20 shifts by a mean 0.01 eV (0.7%). Like atoms' core levels in the perfect cells differ by up to 0.04 eV, and mostly by under 0.01, so a shift of under 0.1 eV means little. Searching 61 defects again, with three times the random moves, found a lower state at 7 of their 183 stable charges (4%).", "notes": ["In our tests on a few gas molecules, this PAW file for Hf, with its frozen core, made Hf 4f shifts from the HfO₂ molecule's line about 0.3 eV (19%) larger than all-electron ΔSCF's in PySCF."], "lines": [{"line": "F 1s", "atom": "F1", "which": "the defect's own F", "neighbours_in_r²SCAN": "3 Hf at 2.11 to 2.25 Å and 4 O at 2.52 to 2.73 Å", "Bader_charge_in_r²SCAN_e": -0.8, "against": "the line of F_O(+1) in the same crystal", "shift_eV": {"r²SCAN": -0.77, "HSE06": -0.85, "PBEsol": -0.68}, "agreement_between_methods": "The three methods agree on the sign. They span 0.17 eV, or 22% of their mean size.", "parts_in_r²SCAN_eV": {"initial_state": -0.62, "screening": -0.15}, "alignment_and_images_included_in_r²SCAN_eV": -0.41, "reference_sites_in_r²SCAN": [{"neighbours": "3 Hf at 2.15 to 2.28 Å and 6 O at 2.48 to 2.77 Å", "Bader_charge_e": -0.79}]}, {"line": "Hf 4f", "atom": "Hf2", "which": "the Hf whose bonds the defect changes most, or one of several such, which is on or near a site of its own, 1.9 Å from the nearest part of the defect", "neighbours_in_r²SCAN": "5 O at 2.07 to 2.25 Å and 1 F at 2.22 Å", "Bader_charge_in_r²SCAN_e": 1.72, "against": "the line of Hf in the perfect crystal", "shift_eV": {"r²SCAN": -2.18, "HSE06": -2.39, "PBEsol": -1.83}, "agreement_between_methods": "The three methods agree on the sign. They span 0.56 eV, or 26% of their mean size.", "parts_in_r²SCAN_eV": {"initial_state": -1.2, "screening": -0.98}, "alignment_and_images_included_in_r²SCAN_eV": -0.22, "reference_sites_in_r²SCAN": [{"neighbours": "7 O at 2.04 to 2.25 Å", "Bader_charge_e": 2.65}]}, {"line": "O 1s", "atom": "O17", "which": "of the O at and around the defect, the one with the largest initial-state shift, which is on or near a site of its own, 3.5 Å from the nearest part of the defect", "neighbours_in_r²SCAN": "3 Hf at 2.04 to 2.13 Å", "Bader_charge_in_r²SCAN_e": -1.3, "against": "the line of O on the same kind of site in the perfect crystal", "shift_eV": {"r²SCAN": -0.53, "HSE06": -0.56, "PBEsol": -0.48}, "shift_from_the_mean_line_of_all_its_sites_eV": {"r²SCAN": -0.78, "HSE06": -0.82, "PBEsol": -0.72}, "agreement_between_methods": "The three methods agree on the sign. They span 0.08 eV, or 15% of their mean size.", "parts_in_r²SCAN_eV": {"initial_state": -0.41, "screening": -0.12}, "alignment_and_images_included_in_r²SCAN_eV": -0.2, "reference_sites_in_r²SCAN": [{"share": 0.5, "neighbours": "4 Hf at 2.14 to 2.25 Å", "Bader_charge_e": -1.35, "shift_from_the_mean_eV": 0.24}, {"is_this_atom's": true, "share": 0.5, "neighbours": "3 Hf at 2.04 to 2.14 Å", "Bader_charge_e": -1.29, "shift_from_the_mean_eV": -0.24}]}], "structure_in_r²SCAN": {"shape": "One F lies on a 3-fold site of O, with 3 Hf at 2.11 to 2.25 Å and 4 O at 2.52 to 2.73 Å. A 4-fold site of O is empty, 3.39 Å from the F. The empty site of O is of kind 1 of 2, which has 4 Hf at 2.14 to 2.25 Å in the perfect crystal. The site of O that holds F is of kind 2 of 2, which has 3 Hf at 2.04 to 2.14 Å in the perfect crystal.", "largest_force_eV_per_Å": 0.04, "triplet_above_the_closed_shell_at_this_structure_and_k_point_eV": 0.33, "nearest_and_most_shifted_atoms": {"columns": "atom, x, y and z (Å from the defect's middle), Bader charge (e), and initial-state shift (eV; F 1s, Hf 4f and O 1s) from its own site in the perfect crystal, or for one of the defect's own atoms from its reference", "rows": ["F1 1.448 0.155 -0.870 -0.80 -0.62", "Hf2 -0.043 -1.216 0.042 +1.72 -1.20", "Hf3 -1.978 1.237 -0.458 +2.14 -0.81", "Hf4 3.138 1.380 -0.541 +2.64 +0.09", "Hf5 -0.315 0.899 2.393 +2.25 -0.94", "Hf6 -2.526 -1.688 2.078 +2.28 -0.60", "Hf7 0.530 0.924 -2.778 +2.65 +0.11", "O8 2.286 1.957 -2.419 -1.30 -0.05", "O9 0.841 -0.678 1.839 -1.30 -0.13", "O10 -0.946 -0.231 -1.741 -1.36 -0.03", "O11 -1.878 -0.200 3.422 -1.37 -0.17", "O12 -0.988 2.437 1.112 -1.36 -0.19", "O13 1.730 -0.601 -3.425 -1.30 -0.12", "O14 1.839 -2.334 0.184 -1.29 -0.39", "O15 -0.957 -2.869 1.101 -1.36 -0.18", "O16 4.107 -0.211 -1.752 -1.36 -0.08", "O17 -3.266 2.795 0.194 -1.30 -0.41", "O18 -0.563 -2.758 -1.519 -1.35 -0.35", "Hf19 -2.540 3.469 2.079 +2.62 -0.39"]}, "references": {"F_O(+1)": "One F lies on a 3-fold site of O, with 3 Hf at 2.15 to 2.28 Å and 6 O at 2.48 to 2.77 Å. The site of O that holds F is of kind 2 of 2, which has 3 Hf at 2.04 to 2.14 Å in the perfect crystal."}, "primitive_cell_Å": ["5.1136 0.0000 -0.0068", "0.0000 5.1816 0.0000", "-0.8647 0.0000 5.2237"], "supercell_matrix": [[-1, 2, -1], [1, 2, 1], [2, -1, -1]], "nearest_image_Å": 12.4}, "run_times": ["r²SCAN relaxation in VASP, with core levels and a triplet's single point (143 atoms): 874 s on 16 vCPUs (Intel Xeon).", "r²SCAN relaxation of the perfect cell in VASP, with core levels and Bader charges (144 atoms): 341 s on 16 vCPUs (AMD EPYC).", "r²SCAN relaxation in VASP, with core levels, a triplet's single point and Bader charges (144 atoms): 707 s on 16 vCPUs (AMD EPYC).", "r²SCAN single point in VASP, and its Bader charges in critic2, 3 runs (143 to 144 atoms): 243 to 326 s each on 16 vCPUs (AMD EPYC, Intel Xeon).", "r²SCAN single points without a core hole and with each, in VASP, from a semilocal warm-up, 4 runs (143 to 144 atoms): 580 to 1,748 s each on 16 vCPUs (AMD EPYC).", "HSE06 single point without a core hole, in VASP, from a semilocal warm-up, 3 runs (143 to 144 atoms): 1,096 to 1,950 s each on 16 vCPUs (AMD EPYC, Intel Xeon).", "HSE06 single point with a core hole, in VASP, from a semilocal warm-up, 7 runs (143 to 144 atoms): 1,254 to 2,150 s each on 16 vCPUs (AMD EPYC, Intel Xeon).", "PBEsol single points without a core hole and with each, in VASP, from a semilocal warm-up, 4 runs (143 to 144 atoms): 345 to 576 s each on 16 vCPUs (AMD EPYC).", "PBEsol single point without a core hole, in VASP, from a semilocal warm-up (144 atoms): 222 s on 16 vCPUs (AMD EPYC)."]}